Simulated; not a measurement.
{"formula": "K3BeCl5", "space_group": "I4/mcm", "property": "refractive index and optical absorption", "method": {"name": "r²SCAN+rVV10 by independent particles, moved to HSE06's gap, without excitons, local fields, phonons or spin–orbit coupling", "program": "dft", "known_error": "In our tests on 54 crystals with direct gaps over 1.2 eV, it missed the refractive index measured below the gap by 3% on average, while Abbe numbers were about a quarter too high, and absorption near the edge was often only half the measured."}, "notes": ["The onsets rest on HSE06's gap, which is too narrow in such halides, and leave out excitons, which lower a real edge and so take back part of that error. In our tests on five, that gap lay from 1.5 eV under the measured edge of absorption to 0.3 above it.", "The remaining notes are on the crystal's structure and ground state.", "The gap of a halide in r²SCAN+rVV10 is typically 25 to 35% too narrow, by our tests."], "structure": {"cell": {"a": 8.349, "c": 12.99}, "sites": [["K", "4a", 0, 0, 0.25], ["K", "8h", 0.1644, 0.6644, 0], ["Be", "4b", 0, 0.5, 0.25], ["Cl", "4c", 0, 0, 0], ["Cl", "16l", 0.1376, 0.6376, 0.3429]], "relaxed_in": "r²SCAN+rVV10", "starting_structure": "a calculated one from the Alexandria database"}, "values": {"refractive_index_at_long_wavelengths": 1.62, "electronic_permittivity": 2.63, "refractive_index_at_589_nm": 1.64, "birefringence_at_long_wavelengths": 0.002, "birefringence_at_589_nm": 0.002, "abbe_number": 54, "onset_of_direct_absorption_at_1_per_μm_eV": 6.92, "onset_above_band_gap_eV": 0.24, "onset_of_direct_absorption_at_10_per_μm_eV": 7.94, "direct_absorption_at_589_nm_per_μm": 0, "efficiency_of_an_ideal_solar_cell_0.5_μm_thick_by_direct_absorption_percent": 0.0}, "ground_state": {"method": "r²SCAN+rVV10", "program": "dft", "energy_above_hull_meV_per_atom": 0, "magnetic_order": "none"}, "notes_on_the_results": {"notes": ["Every transition is moved up by 0.73 eV, which makes the least direct gap 6.85 eV, as in HSE06. The band gap in HSE06 is 6.68 eV, and without phonons nothing is absorbed between the two.", "The transition across r²SCAN+rVV10's least direct gap, at Γ, is allowed: its Kane energy 2|p|²/m is 2.31 eV, as a mean over polarisations (3.5 across c and 0.00 along c). That is summed over the 2 transitions within about 0.03 eV of the lowest. Another strong transition lies only 0.09 eV higher, and isn't counted.", "The polarisations' onsets lie close together: their spread, from where one reaches 1 per μm to where all do, is 0.07 eV.", "Up to 14 eV, the mean ε₂, smoothed by 0.1 eV, has peaks of 4.4 at 10.1 eV and 4.3 at 11.1 eV."]}, "run_times": {"this_property": ["HSE06 single point with band energies (18 atoms, 16 k-points, bands at 3 k-points): 18 s on 16 vCPUs (Intel Xeon).", "r²SCAN+rVV10 single point with independent-particle optics (18 atoms, 75 k-points, 153 bands, k·p interpolation between the k-points): 58 s on 4 vCPUs (AMD EPYC).", "r²SCAN+rVV10 single point with independent-particle optics (18 atoms, 75 k-points, 1 k-point for the optics, 52 empty bands): 27 s on 4 vCPUs (AMD EPYC).", "Together these used 10 vCPU-minutes."]}}